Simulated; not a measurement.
{"formula": "CrSe2", "space_group": "P-3m1", "property": "magnetic ground state among collinear orders", "method": {"name": "r²SCAN+rVV10", "program": "dft", "known_error": "On metals of V to Ni other than oxides and halides in our tests, it told rightly whether a magnet has a net moment or is an antiferromagnet in 82 of 96, made strong magnets' net moments 14% too large on average, and gave moments to 13 of 22 that have no magnetic order. Its competing phases and elements may have used any of our builds. Put on one zero, their energies agreed within 0.13 meV per atom in nine of ten, but about one magnetic run in fifty ended in another state."}, "notes": ["The moments are spins alone, and a site's is that within a sphere whose radius is about 0.4 of its atom's shortest bond.", "The polarisation is averaged over about 0.1 eV.", "Moments that are too large can reverse the polarisation's sign, as they do in iron.", "In our tests, without rVV10, r²SCAN made most magnetic metals' net moments too large, a few by over half. A weak moment can be several times too large, and even a large one may not be real.", "Without a U, r²SCAN+rVV10 can turn an insulating sulfide or selenide with moments into a metal, as r²SCAN did GaV₄S₈ in our tests, though most such metals had no gap in HSE06 either.", "r²SCAN's large moments on Cr made several metals' volumes over 5% too large in our tests."], "caution": "Some of these results are doubtful; see the notes after them.", "structure": {"cell": {"a": 3.515, "c": 5.678}, "sites": [["Cr", "1a", 0, 0, 0], ["Se", "2d", "1/3", "2/3", 0.2527]], "relaxed_in": "r²SCAN+rVV10", "starting_structure": "a calculated one from the Open Quantum Materials Database"}, "values": {"magnetic_order": "ferromagnetic", "kind_of_order_is_decided_in_this_method": true, "net_moment_μB_per_formula_unit": 2.31, "magnetisation_T": 0.44, "site_moments_μB": {"Cr": 2.65, "Se": -0.22}, "spin_polarisation_at_fermi_level_percent": 53, "list_of_orders": [{"order": "parallel spins", "energy_meV_per_magnetic_atom": 0}, {"order": "spins opposed in none of the Cr–Cr pairs at 3.52 Å, half at 5.66 Å and none at 6.10 Å", "energy_meV_per_magnetic_atom": 9.5}, {"order": "spins opposed in none of the Cr–Cr pairs at 3.52 Å, all at 5.66 Å and none at 6.10 Å", "energy_meV_per_magnetic_atom": 36}, {"order": "spins opposed in 1/3 of the Cr–Cr pairs at 3.52 Å, half at 5.66 Å and 2/3 at 6.10 Å", "energy_meV_per_magnetic_atom": 84}]}, "ground_state": {"method": "r²SCAN+rVV10", "program": "dft", "energy_above_hull_meV_per_atom": 43}, "notes_on_the_results": {"notes": ["By their coarse meshes of k-points, the list's energies can be several meV off.", "The crystal's relaxation moved far from the starting structure.", "The crystal's relaxation began in space group C2/m with 3 atoms in the primitive cell, and ended within 0.03 Å of the higher symmetry of space group P-3m1.", "This is the lowest state found from 15 collinear starts. The list's distances and energies, per Cr, are from rougher runs with fewer k-points, on the structure relaxed from parallel spins. With the two compared states relaxed and with the full k-points, the best other state lies 10.2 meV per Cr higher. The best other state turns over less often than the simplest orders do, as with two layers up and two down, or unevenly, as with one spin in four. Against parallel spins, the lowest of the simplest lies at +30 meV per Cr with the full k-points. The list leaves out further states, from +87 up."]}}